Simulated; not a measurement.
{"formula": "Cu3Au2Zn4", "space_group": "C2/m", "property": "electric field gradients and quadrupole couplings", "method": {"name": "r²SCAN", "program": "dft", "known_error": "These runs use's own PAW data, which differ from the ground state's."}, "notes": ["The gradients are for atoms at rest. Vzz is the tensor's principal value of largest size. A coupling is the size of eQVzz/h, for the isotope's tabulated quadrupole moment Q (Stone, IAEA, INDC(NDS)-0833, 2021). A site's number counts its element's sites in the structure's order.", "Spin–orbit coupling is left out, which can move the gradients at and beside Au. In our tests it moved some heavy elements' by next to nothing, and Bi's in Bi₂Se₃ by over half."], "structure": {"cell": {"a": 8.377, "b": 3.814, "c": 8.126, "beta": 106.97}, "sites": [["Cu", "2a", 0, 0, 0], ["Cu", "4i", 0.3393, 0, 0.4461], ["Au", "4i", 0.3297, 0, 0.7776], ["Zn", "4i", 0.0093, 0, 0.3446], ["Zn", "4i", 0.3369, 0, 0.1128]], "relaxed_in": "r²SCAN", "starting_structure": "a calculated one from the Alexandria database"}, "values": {"sites": {"Cu1": {"Vzz_1e21_V_per_m2": 2.69, "asymmetry": 0.14, "isotope": "63Cu", "quadrupole_coupling_size_MHz": 14.3, "highest_NQR_line_MHz": 7.16}, "Cu2": {"Vzz_1e21_V_per_m2": -0.77, "asymmetry": 0.63, "isotope": "63Cu", "quadrupole_coupling_size_MHz": 4.08, "highest_NQR_line_MHz": 2.17}, "Au": {"Vzz_1e21_V_per_m2": -3.52, "asymmetry": 0.68, "Vzz_axis": "at 83° to its shortest bond (to Zn)", "isotope": "197Au", "quadrupole_coupling_size_MHz": 46.6, "highest_NQR_line_MHz": 25.0}, "Zn1": {"Vzz_1e21_V_per_m2": 1.11, "asymmetry": 0.4, "isotope": "67Zn", "quadrupole_coupling_size_MHz": 3.28, "highest_NQR_line_MHz": 0.957}, "Zn2": {"Vzz_1e21_V_per_m2": -1.67, "asymmetry": 0.21, "isotope": "67Zn", "quadrupole_coupling_size_MHz": 4.92, "highest_NQR_line_MHz": 1.46}}}, "ground_state": {"method": "r²SCAN", "program": "dft", "energy_above_hull_meV_per_atom": 11, "magnetic_order": "none"}, "notes_on_the_results": {"notes": ["By Löwdin's projections in the DFT code, Au's d orbitals hold 9.76 electrons, and dxy + dx²−y² − (dxz + dyz)/2 − dz² is 0.00, with z along the axis of Vzz. These counts move charge from anions to cations, so they compare only between sites with like neighbours, and to about 0.03 electron. A positive imbalance makes Vzz more positive, but uneven p orbitals, which aren't counted, often outweigh it.", "The gradient at Au is less sure than the known error says. Those of linear gold(I) were 11 to 38% too small, and those of square-planar gold(III) up to 1.9 mm/s off, most of all where the measured one is near zero.", "At Cu1, Cu2, Zn1 and Zn2, a coarser mesh of k-points may change the gradient by up to a quarter, or by 0.04 × 10²¹ V/m² where it is small."]}, "run_times": {"this_property": ["r²SCAN single point with electric field gradients (9 atoms, 3,456 k-points): 71 s on 16 vCPUs (Intel Xeon).", "r²SCAN single point with electric field gradients on a coarser k-mesh as a check (9 atoms, 1,600 k-points): 2.5 min on 4 vCPUs (Intel Xeon).", "r²SCAN single point (9 atoms, 768 k-points): 21 s on 16 vCPUs (AMD EPYC).", "Together these used 35 vCPU-minutes."]}}